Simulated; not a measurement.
{"series": "Wet etching by water, with 3 further water molecules: A bond on an edge of a ten-atom cage cut from silicon and capped with H, as on a (100) face", "what_changes": "the centre's groups", "about": "These values are gathered from the members' own records, and the series may have further members that aren't given here. A pair of members is compared in the methods that have both. The methods disagree on it if two put it in opposite orders, each by more than any stated margin, and it's otherwise too close to tell if one is within that margin. Signs are counted likewise. A percentage is null where the mean size is within the margin. Agreement between methods doesn't show that they're right.", "quantities": [{"quantity": "the free-energy barrier at 25 °C, in kJ/mol, as the largest rise from the separate reactants, their complex or an intermediate", "methods_and_checks": ["Each cluster is a free molecule, whose name gives the bond that breaks after a dash, or as atoms 1 and 2 of its SMILES, and one step's rate isn't a film's etch rate. The functionals' values are def2-TZVPD single points by PySCF 2.15.1, in SMD water unless another continuum is named, on B3LYP-D4's structures, which a learned potential proposed, and with B3LYP-D4's vibrations. Any CCSD(T) is Psi4 1.11's DLPNO, with MP2's correction to the basis limit and ωB97M-V's solvation. The separate reactants are the cluster alone, and the etchant with its waters, each at 1 mol/L but for water, which is pure. Every method's barrier is along the path whose top is the lowest found by ωB97M-V, though it may start from a minimum beside that path, and every method's highest free energy is on that same path, which needn't be the lowest by the other methods. These calculations missed their check against measurements. ωB97M-V's barriers are 13 kJ/mol (17%) off on average for molecules in water, and order 49 of 53 clearly different pairs rightly, but its differences are about as far off as the measured ones are large. Against films' etch rates it's 27 kJ/mol (30%) off for Si, Ge and their compounds, and 44 (54%) too low for metals' oxides. It orders only 24 of 35 clear pairs of films rightly, and wrongly makes nitride faster than silica in dilute HF, and Ge slower than Si in H₂O₂."], "members": [{"member": "SiH₂–Si on an edge of a ten-atom cage cut from silicon and capped with H, as on a (100) face", "note": "Direct. Its record lists a doubt.", "ωB97M-V": 121.6, "PBE0-D3(BJ)": 126.8, "r²SCAN-D4": 120.3, "LC-ωPBE-D3(BJ)": 144.1, "ωB97M-V in C-PCM": 133.6}, {"member": "SiH(OH)–Si on an edge of a ten-atom cage cut from silicon and capped with H, as on a (100) face", "note": "Direct.", "ωB97M-V": 78.9, "PBE0-D3(BJ)": 74.3, "r²SCAN-D4": 71.0, "LC-ωPBE-D3(BJ)": 92.1, "ωB97M-V in C-PCM": 86.3}, {"member": "SiHF–Si on an edge of a ten-atom cage cut from silicon and capped with H, as on a (100) face", "note": "Associative.", "ωB97M-V": 72.9, "PBE0-D3(BJ)": 74.4, "r²SCAN-D4": 71.6, "LC-ωPBE-D3(BJ)": 91.5, "ωB97M-V in C-PCM": 87.0}, {"member": "Si(OH)₂–Si on an edge of a ten-atom cage cut from silicon and capped with H, as on a (100) face", "note": "Direct.", "ωB97M-V": 66.1, "PBE0-D3(BJ)": 64.2, "r²SCAN-D4": 58.5, "LC-ωPBE-D3(BJ)": 81.8, "ωB97M-V in C-PCM": 75.6}, {"member": "Si(OH)F–Si on an edge of a ten-atom cage cut from silicon and capped with H, as on a (100) face", "note": "Direct.", "ωB97M-V": 73.6, "PBE0-D3(BJ)": 72.9, "r²SCAN-D4": 68.3, "LC-ωPBE-D3(BJ)": 89.3, "ωB97M-V in C-PCM": 86.9}, {"member": "SiF₂–Si on an edge of a ten-atom cage cut from silicon and capped with H, as on a (100) face", "note": "Associative.", "ωB97M-V": 53.6, "PBE0-D3(BJ)": 56.6, "r²SCAN-D4": 53.3, "LC-ωPBE-D3(BJ)": 70.8, "ωB97M-V in C-PCM": 70.5}], "agreement": {"margin": 4.0, "all methods": {"on_each_member's_sign": {"agree": 6, "disagree": 0}, "on_each_pair's_order": {"agree": 12, "disagree": 0, "too_close_to_tell": 3}}, "PBE0-D3(BJ) against ωB97M-V": {"on_each_member's_sign": {"agree": 6, "disagree": 0}, "on_each_pair's_order": {"agree": 12, "disagree": 0, "too_close_to_tell": 3}, "mean_difference": 0.417, "mean_absolute_difference_as_percent_of_the_mean_size": 3.6, "mean_absolute_difference_in_changes_between_members_as_percent_of_their_mean_size": 17.4}, "r²SCAN-D4 against ωB97M-V": {"on_each_member's_sign": {"agree": 6, "disagree": 0}, "on_each_pair's_order": {"agree": 12, "disagree": 0, "too_close_to_tell": 3}, "mean_difference": -3.95, "mean_absolute_difference_as_percent_of_the_mean_size": 5.1, "mean_absolute_difference_in_changes_between_members_as_percent_of_their_mean_size": 16.1}, "LC-ωPBE-D3(BJ) against ωB97M-V": {"on_each_member's_sign": {"agree": 6, "disagree": 0}, "on_each_pair's_order": {"agree": 12, "disagree": 0, "too_close_to_tell": 3}, "mean_difference": 17.1, "mean_absolute_difference_as_percent_of_the_mean_size": 22.0, "mean_absolute_difference_in_changes_between_members_as_percent_of_their_mean_size": 15.0}, "ωB97M-V in C-PCM against ωB97M-V": {"on_each_member's_sign": {"agree": 6, "disagree": 0}, "on_each_pair's_order": {"agree": 12, "disagree": 0, "too_close_to_tell": 3}, "mean_difference": 12.2, "mean_absolute_difference_as_percent_of_the_mean_size": 15.7, "mean_absolute_difference_in_changes_between_members_as_percent_of_their_mean_size": 16.5}}}, {"quantity": "the path's highest free energy above the separate reactants at 25 °C, in kJ/mol", "methods_and_checks": ["Each cluster is a free molecule, whose name gives the bond that breaks after a dash, or as atoms 1 and 2 of its SMILES, and one step's rate isn't a film's etch rate. The functionals' values are def2-TZVPD single points by PySCF 2.15.1, in SMD water unless another continuum is named, on B3LYP-D4's structures, which a learned potential proposed, and with B3LYP-D4's vibrations. Any CCSD(T) is Psi4 1.11's DLPNO, with MP2's correction to the basis limit and ωB97M-V's solvation. The separate reactants are the cluster alone, and the etchant with its waters, each at 1 mol/L but for water, which is pure. Every method's barrier is along the path whose top is the lowest found by ωB97M-V, though it may start from a minimum beside that path, and every method's highest free energy is on that same path, which needn't be the lowest by the other methods. These calculations missed their check against measurements. ωB97M-V's barriers are 13 kJ/mol (17%) off on average for molecules in water, and order 49 of 53 clearly different pairs rightly, but its differences are about as far off as the measured ones are large. Against films' etch rates it's 27 kJ/mol (30%) off for Si, Ge and their compounds, and 44 (54%) too low for metals' oxides. It orders only 24 of 35 clear pairs of films rightly, and wrongly makes nitride faster than silica in dilute HF, and Ge slower than Si in H₂O₂."], "members": [{"member": "SiH₂–Si on an edge of a ten-atom cage cut from silicon and capped with H, as on a (100) face", "ωB97M-V": 121.6, "PBE0-D3(BJ)": 126.8, "r²SCAN-D4": 120.3, "LC-ωPBE-D3(BJ)": 144.1, "ωB97M-V in C-PCM": 133.6}, {"member": "SiH(OH)–Si on an edge of a ten-atom cage cut from silicon and capped with H, as on a (100) face", "ωB97M-V": 78.9, "PBE0-D3(BJ)": 74.3, "r²SCAN-D4": 71.0, "LC-ωPBE-D3(BJ)": 92.1, "ωB97M-V in C-PCM": 86.3}, {"member": "SiHF–Si on an edge of a ten-atom cage cut from silicon and capped with H, as on a (100) face", "ωB97M-V": 72.9, "PBE0-D3(BJ)": 74.4, "r²SCAN-D4": 71.6, "LC-ωPBE-D3(BJ)": 91.5, "ωB97M-V in C-PCM": 87.0}, {"member": "Si(OH)₂–Si on an edge of a ten-atom cage cut from silicon and capped with H, as on a (100) face", "ωB97M-V": 66.1, "PBE0-D3(BJ)": 64.2, "r²SCAN-D4": 58.5, "LC-ωPBE-D3(BJ)": 81.8, "ωB97M-V in C-PCM": 75.6}, {"member": "Si(OH)F–Si on an edge of a ten-atom cage cut from silicon and capped with H, as on a (100) face", "ωB97M-V": 73.6, "PBE0-D3(BJ)": 72.9, "r²SCAN-D4": 68.3, "LC-ωPBE-D3(BJ)": 89.3, "ωB97M-V in C-PCM": 86.9}, {"member": "SiF₂–Si on an edge of a ten-atom cage cut from silicon and capped with H, as on a (100) face", "ωB97M-V": 53.6, "PBE0-D3(BJ)": 56.6, "r²SCAN-D4": 53.3, "LC-ωPBE-D3(BJ)": 70.8, "ωB97M-V in C-PCM": 70.5}], "agreement": {"margin": 4.0, "all methods": {"on_each_member's_sign": {"agree": 6, "disagree": 0}, "on_each_pair's_order": {"agree": 12, "disagree": 0, "too_close_to_tell": 3}}, "PBE0-D3(BJ) against ωB97M-V": {"on_each_member's_sign": {"agree": 6, "disagree": 0}, "on_each_pair's_order": {"agree": 12, "disagree": 0, "too_close_to_tell": 3}, "mean_difference": 0.417, "mean_absolute_difference_as_percent_of_the_mean_size": 3.6, "mean_absolute_difference_in_changes_between_members_as_percent_of_their_mean_size": 17.4}, "r²SCAN-D4 against ωB97M-V": {"on_each_member's_sign": {"agree": 6, "disagree": 0}, "on_each_pair's_order": {"agree": 12, "disagree": 0, "too_close_to_tell": 3}, "mean_difference": -3.95, "mean_absolute_difference_as_percent_of_the_mean_size": 5.1, "mean_absolute_difference_in_changes_between_members_as_percent_of_their_mean_size": 16.1}, "LC-ωPBE-D3(BJ) against ωB97M-V": {"on_each_member's_sign": {"agree": 6, "disagree": 0}, "on_each_pair's_order": {"agree": 12, "disagree": 0, "too_close_to_tell": 3}, "mean_difference": 17.1, "mean_absolute_difference_as_percent_of_the_mean_size": 22.0, "mean_absolute_difference_in_changes_between_members_as_percent_of_their_mean_size": 15.0}, "ωB97M-V in C-PCM against ωB97M-V": {"on_each_member's_sign": {"agree": 6, "disagree": 0}, "on_each_pair's_order": {"agree": 12, "disagree": 0, "too_close_to_tell": 3}, "mean_difference": 12.2, "mean_absolute_difference_as_percent_of_the_mean_size": 15.7, "mean_absolute_difference_in_changes_between_members_as_percent_of_their_mean_size": 16.5}}}, {"quantity": "the free energy of the whole reaction with the neutral reagent, between separate molecules with no explicit water at 25 °C, in kJ/mol", "methods_and_checks": ["Each cluster is a free molecule, whose name gives the bond that breaks after a dash, or as atoms 1 and 2 of its SMILES, and one step's rate isn't a film's etch rate. The functionals' values are def2-TZVPD single points by PySCF 2.15.1, in SMD water unless another continuum is named, on B3LYP-D4's structures, which a learned potential proposed, and with B3LYP-D4's vibrations. Any CCSD(T) is Psi4 1.11's DLPNO, with MP2's correction to the basis limit and ωB97M-V's solvation. The separate reactants are the cluster alone, and the etchant with its waters, each at 1 mol/L but for water, which is pure.", "Against eight measured equilibria, ωB97M-V's net reactions are 28 kJ/mol (109%) too favourable for the four in which HF replaces a borate's OH, and 6 (47%) off on average for the rest."], "members": [{"member": "SiH₂–Si on an edge of a ten-atom cage cut from silicon and capped with H, as on a (100) face", "ωB97M-V": -30.1, "PBE0-D3(BJ)": -11.1, "r²SCAN-D4": -24.7, "LC-ωPBE-D3(BJ)": -14.2, "CCSD(T)": -21.5, "ωB97M-V in C-PCM": -32.1}, {"member": "SiH(OH)–Si on an edge of a ten-atom cage cut from silicon and capped with H, as on a (100) face", "ωB97M-V": -61.0, "PBE0-D3(BJ)": -39.6, "r²SCAN-D4": -53.5, "LC-ωPBE-D3(BJ)": -46.1, "CCSD(T)": -51.1, "ωB97M-V in C-PCM": -61.1}, {"member": "SiHF–Si on an edge of a ten-atom cage cut from silicon and capped with H, as on a (100) face", "ωB97M-V": -62.8, "PBE0-D3(BJ)": -40.2, "r²SCAN-D4": -54.9, "LC-ωPBE-D3(BJ)": -47.4, "CCSD(T)": -52.9, "ωB97M-V in C-PCM": -64.9}, {"member": "Si(OH)₂–Si on an edge of a ten-atom cage cut from silicon and capped with H, as on a (100) face", "ωB97M-V": -79.0, "PBE0-D3(BJ)": -58.4, "r²SCAN-D4": -73.4, "LC-ωPBE-D3(BJ)": -63.9, "ωB97M-V in C-PCM": -79.3}, {"member": "Si(OH)F–Si on an edge of a ten-atom cage cut from silicon and capped with H, as on a (100) face", "ωB97M-V": -79.3, "PBE0-D3(BJ)": -57.9, "r²SCAN-D4": -75.4, "LC-ωPBE-D3(BJ)": -62.8, "CCSD(T)": -70.1, "ωB97M-V in C-PCM": -79.3}, {"member": "SiF₂–Si on an edge of a ten-atom cage cut from silicon and capped with H, as on a (100) face", "ωB97M-V": -83.0, "PBE0-D3(BJ)": -61.2, "r²SCAN-D4": -75.7, "LC-ωPBE-D3(BJ)": -68.6, "CCSD(T)": -74.5, "ωB97M-V in C-PCM": -85.5}], "agreement": {"margin": 4.0, "all methods": {"on_each_member's_sign": {"agree": 6, "disagree": 0}, "on_each_pair's_order": {"agree": 11, "disagree": 0, "too_close_to_tell": 4}}, "PBE0-D3(BJ) against ωB97M-V": {"on_each_member's_sign": {"agree": 6, "disagree": 0}, "on_each_pair's_order": {"agree": 11, "disagree": 0, "too_close_to_tell": 4}, "mean_difference": 21.1, "mean_absolute_difference_as_percent_of_the_mean_size": 32.1, "mean_absolute_difference_in_changes_between_members_as_percent_of_their_mean_size": 6.4}, "r²SCAN-D4 against ωB97M-V": {"on_each_member's_sign": {"agree": 6, "disagree": 0}, "on_each_pair's_order": {"agree": 11, "disagree": 0, "too_close_to_tell": 4}, "mean_difference": 6.27, "mean_absolute_difference_as_percent_of_the_mean_size": 9.5, "mean_absolute_difference_in_changes_between_members_as_percent_of_their_mean_size": 8.3}, "LC-ωPBE-D3(BJ) against ωB97M-V": {"on_each_member's_sign": {"agree": 6, "disagree": 0}, "on_each_pair's_order": {"agree": 11, "disagree": 0, "too_close_to_tell": 4}, "mean_difference": 15.4, "mean_absolute_difference_as_percent_of_the_mean_size": 23.3, "mean_absolute_difference_in_changes_between_members_as_percent_of_their_mean_size": 4.1}, "ωB97M-V in C-PCM against ωB97M-V": {"on_each_member's_sign": {"agree": 6, "disagree": 0}, "on_each_pair's_order": {"agree": 11, "disagree": 0, "too_close_to_tell": 4}, "mean_difference": -1.17, "mean_absolute_difference_as_percent_of_the_mean_size": 1.8, "mean_absolute_difference_in_changes_between_members_as_percent_of_their_mean_size": 6.0}, "CCSD(T) against ωB97M-V": {"on_each_member's_sign": {"agree": 5, "disagree": 0}, "on_each_pair's_order": {"agree": 8, "disagree": 0, "too_close_to_tell": 2}, "mean_difference": 9.22, "mean_absolute_difference_as_percent_of_the_mean_size": 14.6, "mean_absolute_difference_in_changes_between_members_as_percent_of_their_mean_size": 3.3}}}]}